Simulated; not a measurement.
{"compound": "Ga(C13H25N2)(C4H9)2", "formula": "C21H43GaN2", "g_per_mol": 393.3, "ligands_with_charges_guessed_from_their_bond_lengths": {"C13H25N2": "CC(=CC(C)=NC(C)(C)C)[N-]C(C)(C)C, bound by 2 N in the start", "C4H9": "[CH2-]C(C)C, bound by 1 C in the start"}, "crystal": "This packing is hypothetical. The start is the measured structure of Al(C13H25N2)(C4H9)2 (at 298 K, Li et al., 2013, doi:10.1039/c3dt50372k; COD 7022949), with its Al replaced by Ga. A real crystal of the compound, if there is one, may pack or join in another way, which would probably make it less volatile. As it's used here, it's in P2_1/c and is made of molecules, with 4 C21H43GaN2 in a primitive cell.", "method": "Plane-wave PAW DFT in VASP 6.6.1, at 520 eV, without spin–orbit coupling. rev-vdW-DF2 relaxed the crystal, with its cell and in its starting symmetry unless a mode at Γ proved clearly unstable, and the free molecule. r²SCAN-D4, r²SCAN+rVV10 and, in all but the dearest crystals, PBE0-D4 are single points on those structures. The compound is taken to stay this crystal and to evaporate whole: melting, other crystal forms, the loss of a ligand and decomposition weren't calculated, so a value doesn't show that it can be sublimed. Each molecule is in a cube that keeps it over 9 Å from its images, with a dipole correction. The crystal's k-mesh is 2×2×1 for its energies, in a primitive cell of 9.1×9.8×25.0 Å, and repeats over at least 10.5 Å for its relaxation. PBE0's exact exchange is cut off at 7 Å in both phases. No larger or smaller molecule was tried in the vapour. Its vibrations weren't calculated, so it has no vapour pressure, and the crystal's stability is untested.", "known_errors": ["In a check against measurements, rev-vdW-DF2 met our marks for enthalpies and temperatures, but missed our mark for changes between like compounds. They're mostly halides, carbonyls, cyclopentadienyls and β-diketonates, with no amide or alkoxide. Some vibrations, single points and gases' shapes were redone after its first scores.", "On 69 measured crystals the enthalpy's mean error was 13% in rev-vdW-DF2, 13% in r²SCAN-D4, 19% in r²SCAN+rVV10 and 11% in PBE0-D4, with biases of +8%, +3%, +17% and +3%. Part of that is the measurements', as two of one compound differ by 13% on average, in the 39 that have several. In rev-vdW-DF2 the change between 92 like pairs was off by 14 kJ/mol (81% of its mean size), with the right sign in 40 of the 53 changes of 10 kJ/mol or more.", "On 29, the kelvins at which a measured pressure is reached were off by 8%, 12%, 8% and 12%, in that order of methods, and the pressures by a mean 1.0, 1.6, 1.0 and 1.7 powers of ten. For the 16 metal-organics, hypothetical packings included, log10 of the calculated pressure over the measured one averaged +1.2, +1.9, +0.1 and +2.4, and 9 M(acac)3's entropies of sublimation were 12 to 20% too high, which r²SCAN+rVV10's high enthalpies offset.", "Hypothetical packings were off by 24% in 25 enthalpies and 15% in 6 temperatures, in rev-vdW-DF2. The worst temperature, ZrBr4's, was off by -44%.", "A second DFT program, our DFT code, repeated 44 early crystals' static energies on the same structures. It differed by a mean 1.5% in r²SCAN+rVV10, but was always lower in rev-vdW-DF2: by 4 to 7% for compounds with carbon, and by up to 18% for halides.", "In small crystals, 680 eV (six tested) or finer grids (five) moved the static energies by 0.6% at most. Another 3 Å on the least vacuum and the mesh's least repeat (eleven) moved them by up to 0.3%, or 2% in SbI3. A larger cell for the vibrations moved six crystals' entropies by up to 1.6%, and their lowest optical modes by up to 7%, but in 39 whose first cell had forces of over 0.04 eV/Å it moved the entropy by up to 6%, and in 17 of those a low mode by 10 to 58%. ", "For a random 30 early molecules of over 35 atoms, a longer search of the gas's shapes, from another seed, gained at most 0.6 kJ/mol (0.3% of the static energy). "], "spin": {"net_unpaired_electrons": "0", "about": "No other spin of the crystal's own molecule was calculated."}, "sublimation": [{"change": "Ga(C13H25N2)(C4H9)2, crystal → Ga(C13H25N2)(C4H9)2, gas", "static_energy_kJ_per_mol": {"rev-vdW-DF2": 135.8, "r²SCAN-D4": 119.6, "r²SCAN+rVV10": 138.9, "PBE0-D4": 111.0, "range": "27.9 kJ/mol, 22% of their mean size"}, "enthalpy_at_298_K_kJ_per_mol_guessed_as_2RT_less": {"rev-vdW-DF2": 130.8, "r²SCAN-D4": 114.6, "r²SCAN+rVV10": 133.9, "PBE0-D4": 106.0, "range": "27.9 kJ/mol, 23% of their mean size"}}], "parts_of_the_first_static_energy_kJ_per_mol": {"parting_the_rigid_molecules_in_rev-vdW-DF2": 140.3, "their_relaxing_in_the_gas_in_rev-vdW-DF2": -4.5, "the_D4_term_of_r²SCAN-D4": 85.5, "the_D4_term_of_PBE0-D4": 131.7}, "in_rev-vdW-DF2": {"mean_bonds_Å": {"relaxed_crystal": {"Ga–N": 2.028, "Ga–C": 2.015}, "gas": {"Ga–N": 2.029, "Ga–C": 2.015}}, "crystal": {"density_g_per_cm3": 1.207, "short_contacts_between_molecules_Å": {"C···H": 2.63, "H···H": 2.16, "C···C": 3.48}, "space_group": "P2_1/c", "hall_symbol": "-P 2ybc", "cell_Å_and_degrees": [9.788, 25.029, 9.06, 90.0, 102.784, 90.0], "fractional_sites": "Ga 0.7218 0.3547 0.8208; N 0.6225 0.3851 0.9757; N 0.8352 0.4191 0.7811; C 0.7401 0.4700 0.9631; C 0.6554 0.4346 0.0260; C 0.8172 0.4651 0.8488; C 0.6025 0.4600 0.1551; C 0.8806 0.5179 0.8151; C 0.3249 0.3569 0.4817; C 0.4770 0.4366 0.5686; C 0.9668 0.3489 0.1725; C 0.0986 0.2748 0.0803; C 0.6007 0.3271 0.1954; C 0.3874 0.3776 0.0461; C 0.4849 0.3005 0.9359; C 0.8456 0.4385 0.5121; C 0.9443 0.3547 0.6342; C 0.0702 0.4379 0.7182; C 0.4441 0.3790 0.6059; C 0.9928 0.3202 0.0319; C 0.5264 0.3495 0.0396; C 0.9220 0.4143 0.6641; C 0.5738 0.3424 0.6307; C 0.8564 0.2991 0.9291; H 0.7467 0.5097 0.0131; H 0.5932 0.4317 0.2443; H 0.4988 0.4786 0.1149; H 0.6749 0.4918 0.2067; H 0.8810 0.5233 0.6952; H 0.9897 0.5222 0.8798; H 0.8204 0.5511 0.8487; H 0.2323 0.3834 0.4615; H 0.2914 0.3170 0.5113; H 0.3589 0.3532 0.3737; H 0.3832 0.4621 0.5556; H 0.5117 0.4384 0.4607; H 0.5601 0.4543 0.6572; H 0.9220 0.3211 0.2439; H 0.8938 0.3827 0.1426; H 0.0659 0.3644 0.2420; H 0.0541 0.2443 0.1438; H 0.1968 0.2891 0.1549; H 0.1249 0.2550 0.9813; H 0.6847 0.2994 0.1831; H 0.5250 0.3048 0.2456; H 0.6480 0.3583 0.2759; H 0.3938 0.4029 0.1464; H 0.3063 0.3473 0.0473; H 0.3524 0.4025 0.9443; H 0.4182 0.3116 0.8259; H 0.4243 0.2731 0.9917; H 0.5765 0.2783 0.9172; H 0.8234 0.4814 0.5186; H 0.7451 0.4179 0.4718; H 0.9092 0.4329 0.4268; H 0.0079 0.3352 0.7349; H 0.0010 0.3513 0.5423; H 0.8452 0.3327 0.5980; H 0.1143 0.4252 0.8356; H 0.0742 0.4816 0.7130; H 0.1386 0.4221 0.6467; H 0.4055 0.3807 0.7119; H 0.0408 0.3497 0.9675; H 0.6211 0.3458 0.5310; H 0.5404 0.3003 0.6324; H 0.8020 0.2737 0.9983; H 0.8822 0.2721 0.8425"}, "gas": {"Ga(C13H25N2)(C4H9)2": {"search": "The learned potential OrbMol-v2 relaxed 40 shaken starts, with any groups turned, and no other isomer tried. DFT relaxed the shape that it has in the crystal's start, and the potential's lowest. They ended within 0.3 kJ/mol.", "ligand_atoms_at_bonding_distance": "Ga has 2 C and 2 N", "dipole_D": 1.92, "structure_Å": "Ga -0.607 -0.178 0.342; N -0.337 1.032 -1.265; N 1.302 -0.750 0.723; C 2.053 0.600 -1.155; C 0.907 1.223 -1.703; C 2.264 -0.296 -0.081; C 1.247 2.116 -2.887; C 3.732 -0.661 0.086; C -2.410 -3.252 -2.241; C 0.002 -2.540 -2.169; C 0.682 2.740 1.784; C -0.585 2.376 3.926; C -1.515 3.229 -1.355; C -1.646 1.661 -3.363; C -2.821 1.129 -1.270; C 1.788 -3.149 1.202; C 0.287 -1.870 2.696; C 2.689 -1.356 2.776; C -1.436 -2.144 -1.819; C -0.047 1.710 2.653; C -1.528 1.760 -1.824; C 1.546 -1.754 1.813; C -1.601 -1.797 -0.329; C -1.168 0.988 1.887; H 2.972 0.869 -1.672; H 0.671 3.046 -2.912; H 1.061 1.584 -3.833; H 2.311 2.379 -2.857; H 3.894 -1.712 0.344; H 4.190 -0.049 0.879; H 4.271 -0.454 -0.846; H -2.315 -3.489 -3.315; H -3.454 -2.962 -2.046; H -2.209 -4.177 -1.673; H 0.098 -2.761 -3.245; H 0.299 -3.449 -1.617; H 0.720 -1.744 -1.921; H -0.013 3.532 1.456; H 1.122 2.282 0.885; H 1.495 3.226 2.349; H -1.342 3.139 3.671; H 0.217 2.876 4.495; H -1.067 1.640 4.589; H -1.619 3.277 -0.262; H -2.362 3.771 -1.806; H -0.591 3.757 -1.624; H -1.023 2.380 -3.904; H -2.691 1.855 -3.652; H -1.388 0.646 -3.704; H -2.979 0.115 -1.659; H -3.673 1.748 -1.591; H -2.837 1.096 -0.173; H 2.618 -3.164 0.483; H 0.886 -3.491 0.674; H 2.014 -3.873 2.001; H 0.109 -0.954 3.274; H 0.439 -2.693 3.410; H -0.614 -2.105 2.115; H 2.650 -0.277 2.994; H 3.689 -1.601 2.404; H 2.557 -1.894 3.727; H -1.676 -1.248 -2.422; H 0.709 0.965 2.967; H -1.292 -2.681 0.260; H -2.674 -1.653 -0.100; H -1.878 1.754 1.524; H -1.750 0.360 2.589"}}}, "run_times": ["r²SCAN single point on a molecule, to choose its spin, in VASP (67 atoms): 60 s on 32 vCPUs (AMD EPYC).", "rev-vdW-DF2 relaxation of a crystal and its cell in VASP (268 atoms): 2,801 s on 32 vCPUs (AMD EPYC).", "single points on a crystal, up to r²SCAN+rVV10, in VASP (268 atoms): 1,487 s on 32 vCPUs (AMD EPYC).", "single points on a crystal, up to PBE0, in VASP (268 atoms): 8,297 s on 32 vCPUs (Intel Xeon).", "rev-vdW-DF2 single point on a molecule in its crystal's shape, in VASP (67 atoms): 105 s on 32 vCPUs (Intel Xeon).", "a search of a molecule's shapes, with the learned potential OrbMol-v2 (67 atoms): 247 s on 8 vCPUs (AMD EPYC).", "rev-vdW-DF2 relaxation of a molecule in VASP, 2 runs (67 atoms): 463 to 488 s each on 32 vCPUs (Intel Xeon).", "single points on a molecule, up to r²SCAN+rVV10, in VASP (67 atoms): 694 s on 32 vCPUs (Intel Xeon).", "single points on a molecule, up to PBE0, in VASP (67 atoms): 235 s on 32 vCPUs (Intel Xeon)."]}